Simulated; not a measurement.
{"series": "On surfaces of ZrF₄, a metal atom takes 2 Br in exchange for the surface's halide", "what_changes": "the face or the site", "about": "These values are gathered from the members' own records, and the series may have further members that aren't given here. A pair of members is compared in the methods that have both. The methods disagree on it if two put it in opposite orders, each by more than any stated margin, and it's otherwise too close to tell if one is within that margin. Signs are counted likewise. A percentage is null where the mean size is within the margin. Agreement between methods doesn't show that they're right.", "quantities": [{"quantity": "the energy to take up the last ligand from its acid, in eV", "methods_and_checks": ["A model of a step in thermal atomic layer etching. Materials and reagents are varied systematically, so this pair needn't be a known or workable etch. Each value is the energy of its equation's right side less the left, so a large positive one is a very unfavourable step. What isn't in square brackets is a gas. Each gas is the one written molecule, though some would condense or form dimers, as those of Al and Ga do strongly. Plane-wave PAW DFT, with no zero-point terms. Learned potentials proposed the structures, r²SCAN+rVV10 converged them, and any other method is a single point on those. RPBE has no dispersion term, so can put a state that dispersion binds, as it does a large adsorbed molecule, far too high. This sort missed our check against the temperatures at which chlorosilanes and TiCl₄ begin to etch fluoride powders, which tests only an order. Over 17 cases, the energy of an atom's whole removal from one flat face in r²SCAN+rVV10 put 28 of 38 like pairs (74%) in the measured order, where the mark was 75% and chance gives 50%. Those cases rest on seven slabs, and no other ligand or sort of surface was tested. With two or more ligands on the atom, one search alone can miss a far lower form. "], "members": [{"member": "amorphous ZrF₄", "note": "[Zr with 1 Br] + HBr → [Zr with 2 Br] + HF. Its own record lists a doubt.", "r²SCAN+rVV10": 0.67, "HSE06-D3(BJ)": 0.44, "rev-vdW-DF2": 0.63, "RPBE": 0.74, "ωB97M-V": 0.68}, {"member": "β-ZrF₄(-111)", "note": "[Zr with 1 Br] + HBr → [Zr with 2 Br] + HF.", "r²SCAN+rVV10": 0.56, "HSE06-D3(BJ)": 0.38, "rev-vdW-DF2": 0.61, "RPBE": 0.86, "ωB97M-V": 0.6}, {"member": "β-ZrF₄(100)", "note": "[Zr with 1 Br] + HBr → [Zr with 2 Br] + HF.", "r²SCAN+rVV10": 0.35, "HSE06-D3(BJ)": 0.23, "rev-vdW-DF2": 0.43, "RPBE": 0.72, "ωB97M-V": 0.33}, {"member": "β-ZrF₄(100) with one added ZrF₄ unit", "note": "[Zr with 1 Br] + HBr → [Zr with 2 Br] + HF. It starts from a rebuilt surface, 0.06 eV below the prepared one in r²SCAN+rVV10, in which the Zr atom has 6 F as neighbours. HSE06-D3(BJ), rev-vdW-DF2 and above all RPBE put the prepared surface below the rebuilt one, which shifts their values wherever only one side is rebuilt. With 2 Br, 1 of the surface's own F has gone to a new site, and that state's energy includes this, on which the methods can differ much.", "r²SCAN+rVV10": 0.25, "HSE06-D3(BJ)": 0.06, "ωB97M-V": 0.26}]}, {"quantity": "the energy for the atom to leave with its ligands, in eV", "methods_and_checks": ["A model of a step in thermal atomic layer etching. Materials and reagents are varied systematically, so this pair needn't be a known or workable etch. Each value is the energy of its equation's right side less the left, so a large positive one is a very unfavourable step. What isn't in square brackets is a gas. Each gas is the one written molecule, though some would condense or form dimers, as those of Al and Ga do strongly. Plane-wave PAW DFT, with no zero-point terms. Learned potentials proposed the structures, r²SCAN+rVV10 converged them, and any other method is a single point on those. RPBE has no dispersion term, so can put a state that dispersion binds, as it does a large adsorbed molecule, far too high. This sort missed our check against the temperatures at which chlorosilanes and TiCl₄ begin to etch fluoride powders, which tests only an order. Over 17 cases, the energy of an atom's whole removal from one flat face in r²SCAN+rVV10 put 28 of 38 like pairs (74%) in the measured order, where the mark was 75% and chance gives 50%. Those cases rest on seven slabs, and no other ligand or sort of surface was tested. With two or more ligands on the atom, one search alone can miss a far lower form. "], "members": [{"member": "amorphous ZrF₄", "note": "[Zr with 2 Br] → [vacancy] + ZrF₂Br₂. Its own record lists a doubt.", "r²SCAN+rVV10": 2.42, "HSE06-D3(BJ)": 2.39, "rev-vdW-DF2": 1.94, "ωB97M-V": 2.44}, {"member": "β-ZrF₄(-111)", "note": "[Zr with 2 Br] → [vacancy] + ZrF₂Br₂.", "r²SCAN+rVV10": 2.27, "HSE06-D3(BJ)": 2.11, "rev-vdW-DF2": 1.57, "RPBE": -0.24, "ωB97M-V": 2.26}, {"member": "β-ZrF₄(100)", "note": "[Zr with 2 Br] → [vacancy] + ZrF₂Br₂.", "r²SCAN+rVV10": 3.22, "HSE06-D3(BJ)": 2.97, "rev-vdW-DF2": 2.31, "RPBE": -0.02, "ωB97M-V": 3.32}, {"member": "β-ZrF₄(100) with one added ZrF₄ unit", "note": "[Zr with 2 Br] → [vacancy] + ZrF₂Br₂. It starts from a rebuilt surface, 0.06 eV below the prepared one in r²SCAN+rVV10, in which the Zr atom has 6 F as neighbours. HSE06-D3(BJ), rev-vdW-DF2 and above all RPBE put the prepared surface below the rebuilt one, which shifts their values wherever only one side is rebuilt. With 2 Br, 1 of the surface's own F has gone to a new site, and that state's energy includes this, on which the methods can differ much.", "r²SCAN+rVV10": 1.96, "HSE06-D3(BJ)": 1.56, "rev-vdW-DF2": 1.2, "RPBE": -0.91, "ωB97M-V": 2.0}]}, {"quantity": "the energy of the whole removal from this site, in eV", "methods_and_checks": ["A model of a step in thermal atomic layer etching. Materials and reagents are varied systematically, so this pair needn't be a known or workable etch. Each value is the energy of its equation's right side less the left, so a large positive one is a very unfavourable step. What isn't in square brackets is a gas. Each gas is the one written molecule, though some would condense or form dimers, as those of Al and Ga do strongly. Plane-wave PAW DFT, with no zero-point terms. Learned potentials proposed the structures, r²SCAN+rVV10 converged them, and any other method is a single point on those. RPBE has no dispersion term, so can put a state that dispersion binds, as it does a large adsorbed molecule, far too high. This sort missed our check against the temperatures at which chlorosilanes and TiCl₄ begin to etch fluoride powders, which tests only an order. Over 17 cases, the energy of an atom's whole removal from one flat face in r²SCAN+rVV10 put 28 of 38 like pairs (74%) in the measured order, where the mark was 75% and chance gives 50%. Those cases rest on seven slabs, and no other ligand or sort of surface was tested. With two or more ligands on the atom, one search alone can miss a far lower form. "], "members": [{"member": "amorphous ZrF₄", "note": "[surface] + 2 HBr → [vacancy] + ZrF₂Br₂ + 2 HF. Its own record lists a doubt.", "r²SCAN+rVV10": 3.33, "HSE06-D3(BJ)": 2.97, "rev-vdW-DF2": 2.84, "ωB97M-V": 3.4}, {"member": "β-ZrF₄(-111)", "note": "[surface] + 2 HBr → [vacancy] + ZrF₂Br₂ + 2 HF.", "r²SCAN+rVV10": 3.1, "HSE06-D3(BJ)": 2.66, "rev-vdW-DF2": 2.48, "RPBE": 0.99, "ωB97M-V": 3.17}, {"member": "β-ZrF₄(100)", "note": "[surface] + 2 HBr → [vacancy] + ZrF₂Br₂ + 2 HF.", "r²SCAN+rVV10": 3.81, "HSE06-D3(BJ)": 3.34, "rev-vdW-DF2": 3.02, "RPBE": 1.12, "ωB97M-V": 3.92}, {"member": "β-ZrF₄(100) with one added ZrF₄ unit", "note": "[surface] + 2 HBr → [vacancy] + ZrF₂Br₂ + 2 HF. It starts from a rebuilt surface, 0.06 eV below the prepared one in r²SCAN+rVV10, in which the Zr atom has 6 F as neighbours. HSE06-D3(BJ), rev-vdW-DF2 and above all RPBE put the prepared surface below the rebuilt one, which shifts their values wherever only one side is rebuilt.", "r²SCAN+rVV10": 2.46, "HSE06-D3(BJ)": 1.78, "rev-vdW-DF2": 1.66, "RPBE": -0.4, "ωB97M-V": 2.55}]}, {"quantity": "the energy to take up the last ligand from another reagent, in eV", "methods_and_checks": ["A model of a step in thermal atomic layer etching. Materials and reagents are varied systematically, so this pair needn't be a known or workable etch. Each value is the energy of its equation's right side less the left, so a large positive one is a very unfavourable step. What isn't in square brackets is a gas. Each gas is the one written molecule, though some would condense or form dimers, as those of Al and Ga do strongly. Plane-wave PAW DFT, with no zero-point terms. Learned potentials proposed the structures, r²SCAN+rVV10 converged them, and any other method is a single point on those. RPBE has no dispersion term, so can put a state that dispersion binds, as it does a large adsorbed molecule, far too high. This sort missed our check against the temperatures at which chlorosilanes and TiCl₄ begin to etch fluoride powders, which tests only an order. Over 17 cases, the energy of an atom's whole removal from one flat face in r²SCAN+rVV10 put 28 of 38 like pairs (74%) in the measured order, where the mark was 75% and chance gives 50%. Those cases rest on seven slabs, and no other ligand or sort of surface was tested. With two or more ligands on the atom, one search alone can miss a far lower form. "], "members": [{"member": "amorphous ZrF₄", "note": "[Zr with 1 Br] + SiBr₄ → [Zr with 2 Br] + SiFBr₃. Its own record lists a doubt.", "r²SCAN+rVV10": 0.12, "HSE06-D3(BJ)": 0.03, "rev-vdW-DF2": 0.15, "ωB97M-V": 0.14}, {"member": "β-ZrF₄(-111)", "note": "[Zr with 1 Br] + SiBr₄ → [Zr with 2 Br] + SiFBr₃.", "r²SCAN+rVV10": 0.02, "HSE06-D3(BJ)": -0.03, "rev-vdW-DF2": 0.13, "RPBE": 0.4, "ωB97M-V": 0.07}, {"member": "β-ZrF₄(100)", "note": "[Zr with 1 Br] + SiBr₄ → [Zr with 2 Br] + SiFBr₃.", "r²SCAN+rVV10": -0.2, "HSE06-D3(BJ)": -0.18, "rev-vdW-DF2": -0.05, "RPBE": 0.26, "ωB97M-V": -0.21}, {"member": "β-ZrF₄(100) with one added ZrF₄ unit", "note": "[Zr with 1 Br] + SiBr₄ → [Zr with 2 Br] + SiFBr₃. It starts from a rebuilt surface, 0.06 eV below the prepared one in r²SCAN+rVV10, in which the Zr atom has 6 F as neighbours. HSE06-D3(BJ), rev-vdW-DF2 and above all RPBE put the prepared surface below the rebuilt one, which shifts their values wherever only one side is rebuilt. With 2 Br, 1 of the surface's own F has gone to a new site, and that state's energy includes this, on which the methods can differ much.", "r²SCAN+rVV10": -0.3}]}, {"quantity": "the energy of the whole removal from this site by that reagent, in eV", "methods_and_checks": ["A model of a step in thermal atomic layer etching. Materials and reagents are varied systematically, so this pair needn't be a known or workable etch. Each value is the energy of its equation's right side less the left, so a large positive one is a very unfavourable step. What isn't in square brackets is a gas. Each gas is the one written molecule, though some would condense or form dimers, as those of Al and Ga do strongly. Plane-wave PAW DFT, with no zero-point terms. Learned potentials proposed the structures, r²SCAN+rVV10 converged them, and any other method is a single point on those. RPBE has no dispersion term, so can put a state that dispersion binds, as it does a large adsorbed molecule, far too high. This sort missed our check against the temperatures at which chlorosilanes and TiCl₄ begin to etch fluoride powders, which tests only an order. Over 17 cases, the energy of an atom's whole removal from one flat face in r²SCAN+rVV10 put 28 of 38 like pairs (74%) in the measured order, where the mark was 75% and chance gives 50%. Those cases rest on seven slabs, and no other ligand or sort of surface was tested. With two or more ligands on the atom, one search alone can miss a far lower form. "], "members": [{"member": "amorphous ZrF₄", "note": "[surface] + 2 SiBr₄ → [vacancy] + ZrF₂Br₂ + 2 SiFBr₃. Its own record lists a doubt.", "r²SCAN+rVV10": 2.23, "HSE06-D3(BJ)": 2.16, "rev-vdW-DF2": 1.88, "ωB97M-V": 2.33}, {"member": "β-ZrF₄(-111)", "note": "[surface] + 2 SiBr₄ → [vacancy] + ZrF₂Br₂ + 2 SiFBr₃.", "r²SCAN+rVV10": 2.0, "HSE06-D3(BJ)": 1.85, "rev-vdW-DF2": 1.52, "RPBE": 0.08, "ωB97M-V": 2.1}, {"member": "β-ZrF₄(100)", "note": "[surface] + 2 SiBr₄ → [vacancy] + ZrF₂Br₂ + 2 SiFBr₃.", "r²SCAN+rVV10": 2.71, "HSE06-D3(BJ)": 2.53, "rev-vdW-DF2": 2.06, "RPBE": 0.2, "ωB97M-V": 2.85}, {"member": "β-ZrF₄(100) with one added ZrF₄ unit", "note": "[surface] + 2 SiBr₄ → [vacancy] + ZrF₂Br₂ + 2 SiFBr₃. It starts from a rebuilt surface, 0.06 eV below the prepared one in r²SCAN+rVV10, in which the Zr atom has 6 F as neighbours. HSE06-D3(BJ), rev-vdW-DF2 and above all RPBE put the prepared surface below the rebuilt one, which shifts their values wherever only one side is rebuilt.", "r²SCAN+rVV10": 1.36, "rev-vdW-DF2": 0.7, "ωB97M-V": 1.48}]}]}